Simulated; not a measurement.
{"formula": "CaRu2C2", "space_group": "I4/mmm", "property": "Mössbauer parameters", "of": {"nucleus": "99Ru"}, "method": {"name": "r²SCAN", "program": "dft", "known_error": "In our tests its isomer shifts missed 11 measured ones by 0.06 mm/s on average, of a range of 1.9."}, "notes": ["The parameters are for atoms at rest. Velocities are for the γ ray of 89.4 keV. The coupling is eQVzz, for the excited level's tabulated quadrupole moment Q of +231 mb (Stone, IAEA, INDC(NDS)-0833, 2021).", "The isomer shift is against Ru metal, from the density at the nucleus by a straight line that is fitted to the measured shifts of 11 sites. Four of those are complex ions, which we calculated in salts of our own choice. We haven't compared this nucleus's calculated couplings with measured ones."], "caution": "The crystal's structure or ground state is in some doubt; see the notes after the results.", "values": {"sites": {"Ru": {"isomer_shift_mm_per_s": -0.29, "quadrupole_coupling_mm_per_s": 0.92, "Vzz_1e21_V_per_m2": 11.8, "asymmetry": 0, "Vzz_axis": "along c"}}}, "structure": {"cell": {"a": 3.788, "c": 9.922}, "sites": [["Ca", "2a", 0, 0, 0], ["Ru", "4d", 0, 0.5, 0.25], ["C", "4e", 0, 0, 0.3291]], "relaxed_in": "r²SCAN", "starting_structure": "a guess, made by putting other elements into a structure that a learned potential had relaxed, and scaling its cell"}, "ground_state": {"method": "r²SCAN", "program": "dft", "energy_above_hull_meV_per_atom": 217, "magnetic_order": "none"}, "notes_on_the_results": {"notes": ["By Löwdin's projections, Ru's d orbitals hold 7.20 electrons, and dxy + dx²−y² − (dxz + dyz)/2 − dz² is −0.40, with z along the axis of Vzz. These counts move charge from anions to cations, so they compare only between sites with like neighbours, and to about 0.03 electron. A positive imbalance makes Vzz more positive, but uneven p orbitals, which aren't counted, often outweigh it.", "The remaining notes are on the crystal's structure and ground state.", "Another structure of this formula, one from Alexandria in space group Fddd, lies 211 meV per atom below the crystal."]}, "run_times": {"this_property": ["r²SCAN single point with electric field gradients, 2 runs (5 atoms): 11 s (3,087 k-points) and 15 s (5,400 k-points) on 4 vCPUs (AMD EPYC).", "r²SCAN single point (5 atoms, 1,200 k-points): 7 s on 4 vCPUs (AMD EPYC).", "Together these used 2.2 vCPU-minutes."]}}